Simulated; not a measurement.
{"formula": "Li2CeNdSe4", "space_group": "P2/m", "property": "effective masses", "method": {"name": "r²SCAN+rVV10 without spin–orbit coupling or phonons, as the bare bands' conductivity masses, averaged over each edge's carriers at 300 K", "program": "Our DFT code and BoltzTraP2 26.3.1", "known_error": "We have no test on magnets or on bands as narrow as its holes', whose masses depend strongly on the functional, and whose real carriers often hop as small polarons."}, "notes": ["A carrier's mass is the harmonic mean over directions.", "The distance to the next band is the least at one k-point, among the states within 0.1 eV of the edge.", "Real 4f levels, which are left out, can lie within the gap, and then take the place of a band edge.", "The moments are held in their order, which a real crystal may have lost at 300 K. Another order, even of nearly the same energy, can halve or double a heavy mass.", "Values are capped at 50 mₑ. A heavier mass is only rough, and the interpolation's noise can make it far too light.", "The remaining notes are on the crystal's structure and ground state.", "Nd is calculated as trivalent, with its 4f electrons held in the core, so their moment and levels are left out. Its PAW file is pslibrary's, regenerated with an added f projector that was set by agreement with VASP.", "r²SCAN leaves the 4f electron of trivalent Ce at the Fermi level, which can make an insulator a metal. A partly filled 4f shell has several states in r²SCAN, and a calculation can end in one that is up to 0.1 eV per atom above the lowest.", "Beside the open 4f shell of trivalent Ce, Eu or Yb, the gap in r²SCAN+rVV10 usually opens at the 4f levels, and was 4 to 8 times too narrow in our tests on five oxides.", "r²SCAN+rVV10 can choose the wrong magnetic order, or give one to a crystal that really has none."], "caution": "Some of these results are doubtful; see the notes after them.", "structure": {"cell": {"a": 6.903, "b": 4.205, "c": 7.285, "beta": 110.56}, "sites": [["Li", "1a", 0, 0, 0], ["Li", "1f", 0, 0.5, 0.5], ["Ce", "1e", 0.5, 0.5, 0], ["Nd", "1g", 0.5, 0, 0.5], ["Se", "2m", 0.2396, 0, 0.7452], ["Se", "2n", 0.2398, 0.5, 0.2479]], "relaxed_in": "r²SCAN+rVV10", "starting_structure": "a calculated one from the Alexandria database"}, "values": {"electron_mass_mₑ": 0.53, "electron_masses_by_direction_mₑ": {"at 9° from [101]": 0.54, "across that direction": 0.53}, "electron_density_of_states_mass_mₑ": 0.89, "effective_density_of_conduction_states_at_300_K_per_cm3": 2.1e+19, "distance_to_the_next_conduction_band_of_its_spin_eV": 0.02, "hole_mass_mₑ": "over 50", "hole_masses_by_direction_mₑ": {"at 9° from a": "over 50", "at 9° from the normal to the ab plane": "over 50", "along b": "over 50"}, "hole_density_of_states_mass_mₑ": 28, "effective_density_of_valence_states_at_300_K_per_cm3": 3.8e+21, "distance_to_the_next_valence_band_of_its_spin_eV": 1.28}, "ground_state": {"method": "r²SCAN+rVV10", "program": "our DFT code", "energy_above_hull_meV_per_atom": 13, "magnetic_order_without_the_4f_moments_of_Nd": "antiferromagnetic", "kind_of_order_is_decided_in_this_method": false}, "notes_on_the_results": {"notes": ["Holes: 370 mₑ at 9° from a, 1000 at 9° from the normal to the ab plane and 1900 along b, with a harmonic mean of 710. Their density-of-states mass, with all bands and valleys, is 28.3 mₑ. At the edge's own wavevector, the next band of its spin lies 1.28 eV lower. Among the states within 0.1 eV of the edge, that vertical distance is no smaller.", "The gap of these bands, 0.61 eV, is well under HSE06's, 2.23, so their edges may be other states than the real ones, or have other shapes.", "The conduction band may be cerium's 4f, which r²SCAN misplaces.", "The magnetic cell is twice as large as the crystal's primitive cell. That folds the bands, so the next band can be the same one, brought from another wavevector.", "The remaining notes are on the crystal's structure and ground state.", "The magnetic order is undecided, since the lowest states are too close to rank with confidence.", "The gap depends on the order: in r²SCAN+rVV10 and on the same k-points, another state, with a net moment of 1.0 μB per formula unit, has a gap that is 0.07 eV narrower."]}, "run_times": {"this_property": ["Our DFT code, r²SCAN+rVV10 single point with band energies, 7 runs (16 atoms, 120 k-points, spin-polarised): from 24 s (bands at 50 k-points) to 3.4 min (bands at 320 k-points) on 16 vCPUs, summing to 12 min.", "BoltzTraP2, band interpolation and Boltzmann transport (16 atoms, 10 bands, 484 irreducible k-points): 22 s on 4 vCPUs (Intel Xeon).", "Together these used 3.1 vCPU-hours."]}}